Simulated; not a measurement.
{"formula": "La4BiSbSe2", "space_group": "P2/m", "property": "relaxed structure and formation energy", "method": {"name": "r²SCAN+rVV10", "program": "dft"}, "notes": ["A learned potential took the relaxation's first steps, and DFT finished it. No distortion of lower symmetry was looked for, except any that an order of spins or orbitals brings, so the crystal may be unstable against one.", "The values with spin–orbit coupling rest on a further run, with no atom moved. All the others leave it out.", "The hull is built from a list of measured and predicted phases of these elements, in the same method. Most of those were relaxed by a learned potential and then loosely by DFT, which in a few left the potential's cell as it was.", "Without spin–orbit coupling, which lowers free atoms of Tl, Pb, Bi and Po, the cohesive energy is too high.", "The states at the Fermi level are averaged over about 0.1 eV.", "A label such as La1 counts that element's sites, in the structure's order.", "Our list of phases has no other structure of this formula, so none was compared."], "values": {"formation_energy_eV_per_atom": -1.834, "energy_above_hull_meV_per_atom": 14, "cohesive_energy_eV_per_atom": 5.29, "band_gap_eV": 0.0, "states_at_fermi_level_per_eV_per_atom": 0.45, "unenhanced_sommerfeld_coefficient_mJ_per_K2_per_mol_of_atoms": 1.07, "density_g_per_cm3": 6.83, "volume_Å3_per_atom": 31.75, "magnetic_order": "none", "formation_energy_with_spin_orbit_eV_per_atom": -1.831, "band_gap_with_spin_orbit_eV": 0.0, "states_at_fermi_level_with_spin_orbit_per_eV_per_atom": 0.45, "dimensions_of_bonding": 3, "is_polar": false, "nearest_neighbours_Å": {"La–Se": 3.1, "La–Sb": 3.21, "La–Bi": 3.23}, "neighbours": {"La1": "3 Se (1 at 3.10 and 2 at 3.13 Å), 2 Sb at 3.21 Å and 1 Bi at 3.24 Å", "La2": "3 Se (2 at 3.10 and 1 at 3.13 Å), 1 Sb at 3.21 Å and 2 Bi at 3.23 Å", "Bi": "6 La (4 at 3.23 and 2 at 3.24 Å) [octahedron]", "Sb": "6 La at 3.21 Å [octahedron]", "Se1": "6 La at 3.13 Å [SeLa₆ octahedron]", "Se2": "6 La at 3.10 Å [SeLa₆ octahedron]"}, "lowest_mixture_of_other_formulas": [{"formula": "LaSe", "space_group": "Fm-3m", "share_of_atoms": 0.375, "formation_energy_eV_per_atom": -2.274, "structure_is_from": "the Materials Project"}, {"formula": "La3Sb2Se", "space_group": "Fddd", "share_of_atoms": 0.375, "formation_energy_eV_per_atom": -1.783, "structure_is_from": "Alexandria"}, {"formula": "LaBi", "space_group": "Fm-3m", "share_of_atoms": 0.25, "formation_energy_eV_per_atom": -1.305, "structure_is_from": "the Materials Project"}], "energy_above_that_mixture_meV_per_atom": 14}, "structure": {"cell": {"a": 7.715, "b": 4.493, "c": 7.782, "beta": 109.68}, "sites": [["La", "2m", 0.2617, 0, 0.7508], ["La", "2n", 0.264, 0.5, 0.2576], ["Bi", "1a", 0, 0, 0], ["Sb", "1f", 0, 0.5, 0.5], ["Se", "1e", 0.5, 0.5, 0], ["Se", "1g", 0.5, 0, 0.5]], "relaxed_in": "r²SCAN+rVV10", "before_relaxation": {"source": "a calculated one from the Alexandria database", "space_group": "P2/m", "cell": {"a": 7.752, "b": 4.508, "c": 7.799, "beta": 109.65}, "sites": [["La", "2m", 0.2629, 0, 0.7509], ["La", "2n", 0.2656, 0.5, 0.2586], ["Bi", "1a", 0, 0, 0], ["Sb", "1f", 0, 0.5, 0.5], ["Se", "1e", 0.5, 0.5, 0], ["Se", "1g", 0.5, 0, 0.5]]}}, "notes_on_the_results": {"notes": ["Through its 3 Se, each La shares edges with 3 La, and corners with 9 La (La–Se–La 92 to 180°). That count leaves out Bi and Sb.", "The formation energy is relative to double hcp La, rhombohedral Bi, rhombohedral Sb and trigonal Se.", "No lower state came from starting with parallel spins."], "on_the_method": {"known_error": "On compounds with a large volume per atom in our tests, it missed measured formation enthalpies by 0.06 eV per atom and volumes by 1.7% on average. Its competing phases and elements may have used any of our builds. Put on one zero, their energies agreed within 0.13 meV per atom in nine of ten, but about one magnetic run in fifty ended in another state."}}, "run_times": {"relaxation_and_ground_state": ["The learned potential PET-MAD, first guess at the structure, which DFT may not use (8 atoms): 15 s on 4 vCPUs (AMD EPYC).", "r²SCAN+rVV10 single point, 2 runs (8 atoms): 14 s (120 k-points, light settings) and 23 s (36 k-points, spin-polarised) on 4 vCPUs (AMD EPYC).", "r²SCAN+rVV10 single point, 3 runs (8 atoms): from 8 s (120 k-points, spin-polarised, light settings) to 12 s (336 k-points) on 16 vCPUs (AMD EPYC), summing to 31 s.", "r²SCAN+rVV10 relaxation, 2 runs (8 atoms, 4 steps): 13 s (144 k-points) and 15 s (336 k-points) on 16 vCPUs (AMD EPYC).", "r²SCAN+rVV10 single point with band energies (8 atoms, 180 k-points, bands at 265 k-points): 15 s on 16 vCPUs (AMD EPYC).", "r²SCAN+rVV10 single point with density of states (8 atoms, 80 k-points, 640-point k-mesh for the density of states): 11 s on 16 vCPUs (AMD EPYC).", "r²SCAN+rVV10+SOC single point with density of states (8 atoms, 80 k-points, 640-point k-mesh for the density of states): 48 s on 16 vCPUs (AMD EPYC).", "Together these used 39 vCPU-minutes."]}}